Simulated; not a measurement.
{"material": "YRh₂ on ZnO(0001)", "family": "contacts to zinc oxide and gallium oxide", "design": {"semiconductor": "ZnO", "face": "(0001)", "contact": "YRh2"}, "name": "YRh₂ on ZnO(0001)", "semiconductor": "ZnO", "semiconductor_face": "(0001)", "contact": "YRh2", "contact_structure": "relaxed from COD 1537870", "contact_space_group": "Fd-3m", "spin": "none, so any magnetic order is left out", "terminating_element": null, "segregated_element": null, "method": "Periodic cells of alternating semiconductor and contact, each with two interfaces and its own orientation of the contact, which takes the strain. The learned potential PET-MAD chose each cell's endings and arrangement. Our DFT code then relaxed all but the semiconductor's middle in r²SCAN (PAW, 480 eV). A barrier joins r²SCAN's Fermi level to the bulk's HSE06 band edges through the electrostatic potential in that middle, with spin–orbit coupling in the valence edge. It is the named face's, and the interface energy is the mean of that face's and the opposite one's. The interface energy is against the bulk semiconductor and the strained contact, whose strain energy is the learned potential's, at the chemical potentials given, which are in the middle of any range that is left free, and against the pure element for any added atoms. That with no reservoir has each cell at the potentials that favour it least, of those that the two crystals allow. A relaxation has settled once its forces are under 0.12 eV/Å and the next step promises under 0.03 eV, or once they are under 0.35 eV/Å and two steps have gained under 0.03 eV.", "check_against_measurements": {"summary": "This method failed its comparison with measurements on such contacts. Against published electron barriers of 28 contacts on ZnO and β-Ga₂O₃, it was 0.57 eV off (root mean square), and 0.28 eV too low on average. The difference between two contacts was 0.75 eV off, which is worse than the 0.25 eV of predicting none, as it makes barriers vary with the metal far more than measured ones do. Compounds and interface energies are unchecked. That comparison came before the search was made to favour stoichiometric faces, and a rerun of most of its cases was still worse than predicting none. The calculated gaps of ZnO and β-Ga₂O₃ are only 2.50 and 4.19 eV, against a measured 3.35 (as quoted in Allen's thesis, University of Canterbury, 2008) and 4.88 (as quoted by Mock et al., Physical Review B 96, 245205, 2017), so hole barriers are probably too low. So these values are this method's, and aren't known to be a real contact's.", "properties": {}}, "notes": ["on this polar face the barrier is rough, as the potential's slope in the semiconductor's middle is followed in a straight line to the face", "every interface is clean and at 0 K; the search lets the outer 3 to 4 Å of each crystal mix, which for a reactive metal can take up most or all of the contact, as that may be only 11 Å thick", "the search is short and can miss the lowest arrangement, and the barriers have no image lowering or band bending", "the k-mesh is shifted to leave out the zone's centre, so states at a band's very edge aren't sampled; a negative barrier means that the Fermi level lies in the band, and its size is rough", "VASP supplied the band edges' small steps from the k-mesh to the true extrema, and the spin–orbit shift", "in choosing the cells, any more or less O than a stoichiometric face has was priced at whichever end of the semiconductor's range of chemical potentials favours it least", "the search could add or remove outer atoms, so the element that meets the contact needn't be the one that usually ends this face"], "caution": "Some of these results are doubtful; see the notes after them.", "electron_barrier_eV": -1.53, "hole_barrier_eV": 4.02, "hse06_band_gap_eV": 2.5, "interface_energy_J_per_m2": -3.01, "interface_energy_with_no_reservoir_J_per_m2": -0.01, "values_are": "means over the cells", "cells_without_a_result": 0, "barrier_standard_error_eV": 0.27, "barrier_standard_error_is": "from the 0.27 eV by which such a contact's cells usually scatter", "chemical_potentials_against_the_elements_eV": {"Zn": -1.64, "O": -1.64, "Y": -1.18, "Rh": -0.59}, "cells": [{"contact_face": "(111)", "contact_strains_percent": [5.8, 5.8], "area_angstrom2": 27.3, "formula": "O27Rh13Y11Zn24", "electron_barrier_eV": -1.53, "hole_barrier_eV": 4.02, "interface_energy_J_per_m2": -3.01, "rough_electron_barrier_at_the_opposite_face_eV": 0.14, "depth_of_the_deepest_atom_whose_bonding_differs_from_the_bulks_angstrom": 5.5, "k_mesh": [6, 6, 1], "largest_force_eV_per_angstrom": 0.102, "relaxation_settled": true, "thickest_mixed_layer_angstrom": 3.2, "contact_atoms": 24, "contact_atoms_over_3.6_angstrom_from_the_semiconductors": 14, "structure_from_the_learned_potential": {"lattice_angstrom": [[0.0, 5.61, 0.0], [-4.858, -2.805, 0.0], [0.219, -0.353, 40.037]], "species": ["Rh", "Rh", "Rh", "Y", "Rh", "Y", "O", "Zn", "Y", "O", "O", "Y", "Zn", "Zn", "O", "O", "O", "Zn", "Zn", "Zn", "O", "O", "O", "Zn", "Zn", "Zn", "O", "O", "O", "Zn", "Zn", "Zn", "O", "O", "O", "Zn", "Zn", "Zn", "O", "O", "O", "Zn", "Zn", "Zn", "O", "O", "O", "Zn", "Zn", "Zn", "Zn", "Zn", "O", "O", "O", "Zn", "Y", "O", "O", "O", "Y", "Y", "Rh", "Rh", "Rh", "Rh", "Y", "Rh", "Y", "Rh", "Rh", "Rh", "Y", "Rh", "Y"], "cartesian_positions_angstrom": [[-0.98, 3.54, -17.194], [-0.979, 0.769, -17.161], [-3.296, -0.639, -16.94], [-3.466, 2.172, -15.748], [-1.227, -0.675, -14.914], [-0.494, 2.199, -14.541], [-2.578, 2.002, -13.702], [-4.437, 2.438, -12.873], [-2.51, 0.044, -12.706], [-4.409, -0.961, -12.547], [-2.021, 0.636, -10.653], [-0.222, 1.747, -10.419], [-3.417, 2.092, -10.244], [-1.702, 4.297, -10.018], [-4.848, -0.934, -8.237], [-3.248, 1.878, -8.202], [-1.612, 4.673, -8.064], [-3.242, 0.027, -7.525], [-4.841, 2.804, -7.492], [-1.631, 2.778, -7.485], [-3.245, 0.004, -5.559], [0.004, 0.007, -5.54], [-1.618, 2.796, -5.538], [0.006, 1.872, -4.893], [-1.625, 4.677, -4.908], [-3.242, 1.864, -4.894], [0.0, 1.87, -2.929], [-1.619, 4.675, -2.929], [-3.239, 1.87, -2.929], [-3.239, 0.0, -2.296], [0.0, 0.0, -2.296], [-1.619, 2.805, -2.296], [-3.239, 0.0, -0.316], [0.0, 0.0, -0.316], [-1.619, 2.805, -0.316], [0.0, 1.87, 0.316], [-1.619, 4.675, 0.316], [-3.239, 1.87, 0.316], [0.0, 1.87, 2.296], [-1.619, 4.675, 2.296], [-3.239, 1.87, 2.296], [-3.239, 0.0, 2.929], [0.0, 0.0, 2.929], [-1.619, 2.805, 2.929], [-3.206, -0.02, 4.926], [-0.025, -0.008, 4.93], [-1.649, 2.831, 4.966], [-0.01, 1.887, 5.209], [-1.622, 4.66, 5.709], [-3.243, 1.839, 5.665], [-3.06, 0.697, 7.888], [0.489, 5.589, 7.63], [-3.996, -1.11, 8.54], [-1.432, -0.519, 7.663], [-2.401, 1.748, 9.445], [-0.461, 1.415, 9.93], [-1.975, -1.564, 9.659], [1.599, 2.075, 11.314], [-1.204, 2.614, 11.449], [-0.245, -0.388, 10.679], [1.635, 4.296, 11.572], [0.084, 1.657, 12.977], [-1.368, -1.043, 12.619], [-2.225, 0.38, 14.594], [-2.238, -2.388, 14.637], [0.311, -1.103, 14.581], [0.25, 1.805, 16.212], [1.907, 4.589, 16.729], [-1.373, -1.006, 17.115], [-1.356, 1.793, 18.797], [1.017, 0.406, 18.753], [1.011, 3.178, 18.765], [-1.437, -1.008, 20.368], [0.311, 1.774, 20.899], [1.812, 4.598, 21.171]]}, "structure_relaxed_in_r2scan": {"lattice_angstrom": [[0.0, 5.61, 0.0], [-4.858, -2.805, 0.0], [0.257, -0.343, 40.031]], "species": ["Rh", "Rh", "Rh", "Y", "Rh", "Y", "O", "Zn", "Y", "O", "O", "Y", "Zn", "Zn", "O", "O", "O", "Zn", "Zn", "Zn", "O", "O", "O", "Zn", "Zn", "Zn", "O", "O", "O", "Zn", "Zn", "Zn", "O", "O", "O", "Zn", "Zn", "Zn", "O", "O", "O", "Zn", "Zn", "Zn", "O", "O", "O", "Zn", "Zn", "Zn", "Zn", "Zn", "O", "O", "O", "Zn", "Y", "O", "O", "O", "Y", "Y", "Rh", "Rh", "Rh", "Rh", "Y", "Rh", "Y", "Rh", "Rh", "Rh", "Y", "Rh", "Y"], "cartesian_positions_angstrom": [[-1.033, 3.554, -17.217], [-1.008, 0.734, -17.183], [-3.361, -0.657, -16.965], [-3.481, 2.127, -15.737], [-1.176, -0.706, -14.904], [-0.527, 2.173, -14.536], [-2.598, 1.924, -13.684], [-4.455, 2.404, -12.891], [-2.51, -0.034, -12.696], [-4.425, -1.003, -12.554], [-2.073, 0.668, -10.656], [-0.234, 1.774, -10.438], [-3.374, 2.161, -10.196], [-1.558, 4.371, -10.031], [-4.844, -0.921, -8.247], [-3.236, 1.894, -8.169], [-1.599, 4.694, -8.071], [-3.235, 0.033, -7.538], [-4.83, 2.824, -7.49], [-1.619, 2.801, -7.496], [-3.242, 0.008, -5.563], [0.008, 0.014, -5.533], [-1.612, 2.804, -5.54], [0.01, 1.881, -4.894], [-1.622, 4.684, -4.911], [-3.235, 1.87, -4.899], [0.0, 1.87, -2.929], [-1.619, 4.675, -2.929], [-3.239, 1.87, -2.929], [-3.239, 0.0, -2.296], [0.0, 0.0, -2.296], [-1.619, 2.805, -2.296], [-3.239, 0.0, -0.316], [0.0, 0.0, -0.316], [-1.619, 2.805, -0.316], [0.0, 1.87, 0.316], [-1.619, 4.675, 0.316], [-3.239, 1.87, 0.316], [0.0, 1.87, 2.296], [-1.619, 4.675, 2.296], [-3.239, 1.87, 2.296], [-3.239, 0.0, 2.929], [0.0, 0.0, 2.929], [-1.619, 2.805, 2.929], [-3.204, -0.021, 4.929], [-0.016, -0.008, 4.937], [-1.655, 2.814, 4.981], [-0.006, 1.886, 5.219], [-1.618, 4.655, 5.697], [-3.258, 1.834, 5.681], [-3.041, 0.678, 7.888], [0.458, 5.556, 7.687], [-4.019, -1.115, 8.484], [-1.445, -0.546, 7.638], [-2.395, 1.713, 9.426], [-0.431, 1.419, 9.96], [-2.006, -1.578, 9.666], [1.536, 2.05, 11.279], [-1.24, 2.601, 11.432], [-0.24, -0.447, 10.546], [1.602, 4.279, 11.539], [0.04, 1.698, 12.998], [-1.348, -1.028, 12.629], [-2.223, 0.439, 14.596], [-2.243, -2.374, 14.641], [0.313, -1.013, 14.601], [0.295, 1.816, 16.233], [1.957, 4.592, 16.732], [-1.334, -0.991, 17.085], [-1.337, 1.786, 18.791], [1.022, 0.395, 18.759], [1.038, 3.196, 18.773], [-1.428, -1.016, 20.357], [0.286, 1.79, 20.891], [1.831, 4.604, 21.17]]}}], "notes_on_the_results": {"notes": ["in cell 1 one or more of the contact's atoms have at least four O neighbours, as in their oxide, which the mixed layer's thickness can miss; the barrier is that of this reacted interface", "in cell 1 the two interfaces together hold much more O than the semiconductor's formula gives, as the search could add and remove atoms; a real contact with less O to draw on could have another barrier", "at electron barriers under 0.37 eV the Fermi level is inside r²SCAN's own conduction band, whose electrons may hold the barrier up", "in its cell the two crystals have mixed, so the interface isn't abrupt: the barrier there is that of the mixed layer found, and not of the contact's own crystal and face, and the interface energy includes the heat of that reaction, as far as this thin cell and short search let it go", "the search could add or remove atoms at the chemical potentials given, as if from a reservoir, and the interface energy includes what that gained; had the two crystals been their only source, with pure elements left over, the same cells would give −0.01 J/m², or less if those elements reacted in turn"]}, "run_times": ["structure search with the learned potential PET-MAD, 2 runs (75 to 182 atoms): 500 to 1,132 s each on 16 vCPUs (AMD EPYC).", "r²SCAN relaxation in our DFT code (75 atoms): 125 s on 16 vCPUs (AMD EPYC).", "r²SCAN single point in our DFT code (75 atoms): 244 s on 16 vCPUs (AMD EPYC)."]}